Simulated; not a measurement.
{"formula": "LaPdPtIn", "space_group": "P-3m1", "property": "electric field gradients and quadrupole couplings", "method": {"name": "r²SCAN", "program": "our DFT code", "known_error": "These runs use's own PAW data, which differ from the ground state's."}, "notes": ["The gradients are for atoms at rest. Vzz is the tensor's principal value of largest size. A coupling is the size of eQVzz/h, for the isotope's tabulated quadrupole moment Q (Stone, IAEA, INDC(NDS)-0833, 2021). A site's number counts its element's sites in the structure's order.", "Spin–orbit coupling is left out, which can move the gradients at and beside Pt and In. In our tests it moved some heavy elements' by next to nothing, and Bi's in Bi₂Se₃ by over half.", "We haven't compared a gradient at Pt with measurement, so the known error doesn't cover it."], "caution": "Some of these results are doubtful; see the notes after them.", "structure": {"cell": {"a": 4.645, "c": 9.461}, "sites": [["La", "2d", "1/3", "2/3", 0.2441], ["Pd", "2d", "1/3", "2/3", 0.5721], ["Pt", "2d", "1/3", "2/3", 0.914], ["In", "1a", 0, 0, 0], ["In", "1b", 0, 0, 0.5]], "relaxed_in": "r²SCAN", "starting_structure": "a calculated one from the Open Quantum Materials Database"}, "values": {"sites": {"La": {"Vzz_1e21_V_per_m2": -7.9, "asymmetry": 0.0, "isotope": "139La", "quadrupole_coupling_size_MHz": 39.4, "highest_NQR_line_MHz": 8.43}, "Pd": {"Vzz_1e21_V_per_m2": 3.51, "asymmetry": 0.0, "isotope": "105Pd", "quadrupole_coupling_size_MHz": 56.1, "highest_NQR_line_MHz": 16.8}, "Pt": {"Vzz_1e21_V_per_m2": 6.01, "asymmetry": 0.0, "Vzz_axis": "along c (towards a neighbouring La)"}, "In1": {"Vzz_1e21_V_per_m2": 14.9, "asymmetry": 0.0, "isotope": "115In", "quadrupole_coupling_size_MHz": 279, "highest_NQR_line_MHz": 46.5}, "In2": {"Vzz_1e21_V_per_m2": 21.6, "asymmetry": 0.0, "isotope": "115In", "quadrupole_coupling_size_MHz": 403, "highest_NQR_line_MHz": 67.1}}}, "ground_state": {"method": "r²SCAN", "program": "our DFT code", "energy_above_hull_meV_per_atom": 17, "magnetic_order": "none"}, "notes_on_the_results": {"notes": ["By Löwdin's projections in our DFT code, Pt's d orbitals hold 9.05 electrons, and dxy + dx²−y² − (dxz + dyz)/2 − dz² is −0.07, with z along the axis of Vzz. These counts move charge from anions to cations, so they compare only between sites with like neighbours, and to about 0.03 electron. A positive imbalance makes Vzz more positive, but uneven p orbitals, which aren't counted, often outweigh it.", "The gradient at Pd and Pt is what is left of large parts that cancel. In our repeats of gradients over 0.3 × 10²¹ V/m² that passed our other checks, our DFT code's and VASP's sizes differed by over a quarter at 3 of 36 sites of Pd.", "At La, Pd, In1 and In2, a coarser mesh of k-points may change the gradient by up to a quarter, or by 0.04 × 10²¹ V/m² where it is small."]}, "run_times": {"this_property": ["Our DFT code, r²SCAN single point with electric field gradients (8 atoms, 2,700 k-points): 2.4 min on 4 vCPUs (Intel Xeon).", "Our DFT code, r²SCAN single point with electric field gradients on a coarser k-mesh as a check (8 atoms, 1,125 k-points): 57 s on 4 vCPUs (Intel Xeon).", "Our DFT code, r²SCAN single point (8 atoms, 576 k-points): 14 s on 4 vCPUs (AMD EPYC).", "Together these used 14 vCPU-minutes."]}}